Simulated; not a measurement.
{"material": "amorphous Sc₀.₇In₀.₃O₁.₅ on GaN", "family": "amorphous insulators on GaN and silicon carbide", "design": {"channel": "GaN", "host": "Sc", "guest": "In", "share": 0.3, "nitrogen": 0}, "what": "one periodic stack of amorphous Sc₀.₇In₀.₃O₁.₅ and GaN(0001), with two interfaces", "formula": "Ga120In14Sc32H18N120O78", "method": "Quenched from the melt with the learned potential PET-MAD, and partly relaxed in r²SCAN with the channel's inner planes held. The barriers use this stack's line-up, HSE06 edges for the channel, and dielectric-dependent PBE0 edges for the vibrating glass. The channel is two mirrored halves, whose backs are capped with hydrogen and face each other across a gap.", "check_against_measurements": {"summary": "Barriers for holes were compared with 18 photoemission values from three groups, mostly of simple oxides on GaN. A change of insulator within one group's values was 0.63 eV off, against 1.03 eV for predicting no change, but among the metal oxides alone it was hardly better than predicting no change. Barriers for electrons failed the same check (1.6 eV off, no better than no change), and oxynitrides, the interface's own dipole and the other properties are unchecked.", "properties": {"barrier for holes": {"bar": "missed, with an error in a change of 0.63 eV, where 0.5 was allowed and predicting no change gives 1.03", "least_change_taken_as_resolved": "0.65 eV"}}, "failed": {"barrier for electrons": "an error in a change of 1.63 eV, against a bar of 0.50 and 1.60 for predicting no change"}}, "known_limit": "Against 12 measured cases on GaN and SiC, ten of this method's conduction edges were within about 0.8 eV, as often high as low. MgO's was about 3 eV too low, and that of an oxide of Al and Ti 1.5 eV too high. So a change in the barrier for electrons between insulators was no better than predicting none.", "caveats": ["By our own rule, a cell is partly crystallised if its cations' strongest Bragg peak is over half a perfect crystal's. Glassy ones have 0.15 to 0.4 of it, and some lie between.", "The hybrid's gaps of these glasses can miss those of real films by about 2 eV either way. Silica's is 9.9 eV against a measured 8.9 (Afanas'ev and Stesmans, 2000), and MgO's barriers on GaN are 2.3 eV for holes and 0.1 for electrons, against a measured 1.2 and 2.8 (Supardan and colleagues, 2019)."], "quench_ps": 13.8, "partly_crystallised": false, "strongest_bragg_peak_of_the_cations": 0.26, "barriers_ev": {"electrons": 0.692, "holes": 0.733}, "r2scan_gap_at_one_k_point_ev": 2.174, "largest_force_left_ev_angstrom": 0.391, "structure_from_learned_potential": {"lattice_angstrom": [[9.567, 5.524, 0.0], [-9.567, 5.524, 0.0], [0.0, 0.0, 46.868]], "sites_fractional": [["Ga", 0.0013, 0.4984, 0.598], ["Ga", 0.1626, 0.8286, 0.5995], ["Ga", 0.9967, 0.9988, 0.5914], ["Ga", 0.1639, 0.3348, 0.6], ["Ga", 0.332, 0.6691, 0.6007], ["Ga", 0.3341, 0.1668, 0.5994], ["Ga", 0.4962, 0.4968, 0.599], ["Ga", 0.6633, 0.8301, 0.5987], ["Ga", 0.4988, 0.0006, 0.5972], ["Ga", 0.6675, 0.3359, 0.5986], ["Ga", 0.8305, 0.6635, 0.5997], ["Ga", 0.8313, 0.1702, 0.6004], ["N", 0.1667, 0.6659, 0.5846], ["N", 0.3282, 0.9979, 0.5854], ["N", 0.1651, 0.1675, 0.5858], ["N", 0.33, 0.5001, 0.5861], ["N", 0.4989, 0.8314, 0.5847], ["N", 0.4971, 0.3325, 0.5844], ["N", 0.6653, 0.6646, 0.5855], ["N", 0.8302, 0.0012, 0.5854], ["N", 0.6669, 0.1679, 0.5848], ["N", 0.8363, 0.5027, 0.5847], ["N", 0.9972, 0.8317, 0.5851], ["N", 0.998, 0.33, 0.585], ["Ga", 0.1672, 0.6664, 0.5435], ["Ga", 0.3325, 0.9997, 0.5436], ["Ga", 0.1688, 0.1691, 0.5429], ["Ga", 0.3332, 0.5007, 0.544], ["Ga", 0.4991, 0.8322, 0.5434], ["Ga", 0.5001, 0.3336, 0.5433], ["Ga", 0.6666, 0.6661, 0.5437], ["Ga", 0.8309, 0.0005, 0.5428], ["Ga", 0.667, 0.1672, 0.5434], ["Ga", 0.8336, 0.5002, 0.5434], ["Ga", 0.9998, 0.831, 0.5427], ["Ga", 0.9997, 0.3329, 0.5435], ["N", 0.0, 0.5, 0.5296], ["N", 0.1667, 0.8333, 0.5296], ["N", 0.0, 0.0, 0.5296], ["N", 0.1667, 0.3333, 0.5296], ["N", 0.3333, 0.6667, 0.5296], ["N", 0.3333, 0.1667, 0.5296], ["N", 0.5, 0.5, 0.5296], ["N", 0.6667, 0.8333, 0.5296], ["N", 0.5, 0.0, 0.5296], ["N", 0.6667, 0.3333, 0.5296], ["N", 0.8333, 0.6667, 0.5296], ["N", 0.8333, 0.1667, 0.5296], ["Ga", 0.0, 0.5, 0.4878], ["Ga", 0.1667, 0.8333, 0.4878], ["Ga", 0.0, 0.0, 0.4878], ["Ga", 0.1667, 0.3333, 0.4878], ["Ga", 0.3333, 0.6667, 0.4878], ["Ga", 0.3333, 0.1667, 0.4878], ["Ga", 0.5, 0.5, 0.4878], ["Ga", 0.6667, 0.8333, 0.4878], ["Ga", 0.5, 0.0, 0.4878], ["Ga", 0.6667, 0.3333, 0.4878], ["Ga", 0.8333, 0.6667, 0.4878], ["Ga", 0.8333, 0.1667, 0.4878], ["N", 0.1667, 0.6667, 0.4742], ["N", 0.3333, 1.0, 0.4742], ["N", 0.1667, 0.1667, 0.4742], ["N", 0.3333, 0.5, 0.4742], ["N", 0.5, 0.8333, 0.4742], ["N", 0.5, 0.3333, 0.4742], ["N", 0.6667, 0.6667, 0.4742], ["N", 0.8333, 1.0, 0.4742], ["N", 0.6667, 0.1667, 0.4742], ["N", 0.8333, 0.5, 0.4742], ["N", 0.0, 0.8333, 0.4742], ["N", 1.0, 0.3333, 0.4742], ["Ga", 0.1667, 0.6667, 0.4324], ["Ga", 0.3333, 1.0, 0.4324], ["Ga", 0.1667, 0.1667, 0.4324], ["Ga", 0.3333, 0.5, 0.4324], ["Ga", 0.5, 0.8333, 0.4324], ["Ga", 0.5, 0.3333, 0.4324], ["Ga", 0.6667, 0.6667, 0.4324], ["Ga", 0.8333, 1.0, 0.4324], ["Ga", 0.6667, 0.1667, 0.4324], ["Ga", 0.8333, 0.5, 0.4324], ["Ga", 0.0, 0.8333, 0.4324], ["Ga", 1.0, 0.3333, 0.4324], ["N", 0.0, 0.5, 0.4188], ["N", 0.1667, 0.8333, 0.4188], ["N", 0.0, 0.0, 0.4188], ["N", 0.1667, 0.3333, 0.4188], ["N", 0.3333, 0.6667, 0.4188], ["N", 0.3333, 0.1667, 0.4188], ["N", 0.5, 0.5, 0.4188], ["N", 0.6667, 0.8333, 0.4188], ["N", 0.5, 0.0, 0.4188], ["N", 0.6667, 0.3333, 0.4188], ["N", 0.8333, 0.6667, 0.4188], ["N", 0.8333, 0.1667, 0.4188], ["Ga", 0.0, 0.5, 0.377], ["Ga", 0.1667, 0.8333, 0.377], ["Ga", 0.0, 0.0, 0.377], ["Ga", 0.1667, 0.3333, 0.377], ["Ga", 0.3333, 0.6667, 0.377], ["Ga", 0.3333, 0.1667, 0.377], ["Ga", 0.5, 0.5, 0.377], ["Ga", 0.6667, 0.8333, 0.377], ["Ga", 0.5, 0.0, 0.377], ["Ga", 0.6667, 0.3333, 0.377], ["Ga", 0.8333, 0.6667, 0.377], ["Ga", 0.8333, 0.1667, 0.377], ["N", 0.1667, 0.6667, 0.3633], ["N", 0.3333, 1.0, 0.3633], ["N", 0.1667, 0.1667, 0.3633], ["N", 0.3333, 0.5, 0.3633], ["N", 0.5, 0.8333, 0.3633], ["N", 0.5, 0.3333, 0.3633], ["N", 0.6667, 0.6667, 0.3633], ["N", 0.8333, 1.0, 0.3633], ["N", 0.6667, 0.1667, 0.3633], ["N", 0.8333, 0.5, 0.3633], ["N", 0.0, 0.8333, 0.3633], ["N", 1.0, 0.3333, 0.3633], ["H", 0.3333, 1.0, 0.3416], ["H", 0.1667, 0.1667, 0.3416], ["H", 0.3333, 0.5, 0.3416], ["H", 0.5, 0.8333, 0.3416], ["H", 0.6667, 0.6667, 0.3416], ["H", 0.6667, 0.1667, 0.3416], ["H", 0.8333, 0.5, 0.3416], ["H", 0.0, 0.8333, 0.3416], ["H", 1.0, 0.3333, 0.3416], ["Ga", 0.0064, 0.5021, 0.9995], ["Ga", 0.1705, 0.8325, 0.0017], ["Ga", 0.0011, 0.999, 0.0001], ["Ga", 0.1725, 0.339, 0.002], ["Ga", 0.3426, 0.6685, 0.9992], ["Ga", 0.3378, 0.1712, 0.0023], ["Ga", 0.5067, 0.5019, 0.9977], ["Ga", 0.6744, 0.836, 0.9983], ["Ga", 0.5091, 0.0033, 0.0026], ["Ga", 0.676, 0.3363, 0.9971], ["Ga", 0.8396, 0.6669, 0.9995], ["Ga", 0.8399, 0.1701, 0.9986], ["N", 0.174, 0.6668, 0.0137], ["N", 0.3385, 0.0019, 0.014], ["N", 0.1676, 0.1674, 0.0141], ["N", 0.3424, 0.5023, 0.0141], ["N", 0.5076, 0.8346, 0.0136], ["N", 0.5086, 0.3366, 0.0127], ["N", 0.6735, 0.6697, 0.0127], ["N", 0.8368, 0.0026, 0.0133], ["N", 0.6746, 0.1722, 0.0137], ["N", 0.8401, 0.5023, 0.0133], ["N", 0.004, 0.8345, 0.0139], ["N", 0.003, 0.3355, 0.0138], ["Ga", 0.1676, 0.6659, 0.0553], ["Ga", 0.3339, 1.0, 0.0558], ["Ga", 0.1662, 0.1664, 0.0557], ["Ga", 0.3354, 0.5008, 0.0553], ["Ga", 0.5011, 0.8327, 0.0552], ["Ga", 0.5025, 0.335, 0.0547], ["Ga", 0.6675, 0.6672, 0.0546], ["Ga", 0.8333, 0.0003, 0.0549], ["Ga", 0.6687, 0.1687, 0.0551], ["Ga", 0.834, 0.5001, 0.0549], ["Ga", 0.9999, 0.8332, 0.0554], ["Ga", 0.9997, 0.3335, 0.0553], ["N", 0.0, 0.5, 0.0691], ["N", 0.1667, 0.8333, 0.0691], ["N", 0.0, 0.0, 0.0691], ["N", 0.1667, 0.3333, 0.0691], ["N", 0.3333, 0.6667, 0.0691], ["N", 0.3333, 0.1667, 0.0691], ["N", 0.5, 0.5, 0.0691], ["N", 0.6667, 0.8333, 0.0691], ["N", 0.5, 0.0, 0.0691], ["N", 0.6667, 0.3333, 0.0691], ["N", 0.8333, 0.6667, 0.0691], ["N", 0.8333, 0.1667, 0.0691], ["Ga", 0.0, 0.5, 0.1108], ["Ga", 0.1667, 0.8333, 0.1108], ["Ga", 0.0, 0.0, 0.1108], ["Ga", 0.1667, 0.3333, 0.1108], ["Ga", 0.3333, 0.6667, 0.1108], ["Ga", 0.3333, 0.1667, 0.1108], ["Ga", 0.5, 0.5, 0.1108], ["Ga", 0.6667, 0.8333, 0.1108], ["Ga", 0.5, 0.0, 0.1108], ["Ga", 0.6667, 0.3333, 0.1108], ["Ga", 0.8333, 0.6667, 0.1108], ["Ga", 0.8333, 0.1667, 0.1108], ["N", 0.1667, 0.6667, 0.1245], ["N", 0.3333, 1.0, 0.1245], ["N", 0.1667, 0.1667, 0.1245], ["N", 0.3333, 0.5, 0.1245], ["N", 0.5, 0.8333, 0.1245], ["N", 0.5, 0.3333, 0.1245], ["N", 0.6667, 0.6667, 0.1245], ["N", 0.8333, 1.0, 0.1245], ["N", 0.6667, 0.1667, 0.1245], ["N", 0.8333, 0.5, 0.1245], ["N", 0.0, 0.8333, 0.1245], ["N", 1.0, 0.3333, 0.1245], ["Ga", 0.1667, 0.6667, 0.1662], ["Ga", 0.3333, 1.0, 0.1662], ["Ga", 0.1667, 0.1667, 0.1662], ["Ga", 0.3333, 0.5, 0.1662], ["Ga", 0.5, 0.8333, 0.1662], ["Ga", 0.5, 0.3333, 0.1662], ["Ga", 0.6667, 0.6667, 0.1662], ["Ga", 0.8333, 1.0, 0.1662], ["Ga", 0.6667, 0.1667, 0.1662], ["Ga", 0.8333, 0.5, 0.1662], ["Ga", 0.0, 0.8333, 0.1662], ["Ga", 1.0, 0.3333, 0.1662], ["N", 0.0, 0.5, 0.1799], ["N", 0.1667, 0.8333, 0.1799], ["N", 0.0, 0.0, 0.1799], ["N", 0.1667, 0.3333, 0.1799], ["N", 0.3333, 0.6667, 0.1799], ["N", 0.3333, 0.1667, 0.1799], ["N", 0.5, 0.5, 0.1799], ["N", 0.6667, 0.8333, 0.1799], ["N", 0.5, 0.0, 0.1799], ["N", 0.6667, 0.3333, 0.1799], ["N", 0.8333, 0.6667, 0.1799], ["N", 0.8333, 0.1667, 0.1799], ["Ga", 0.0, 0.5, 0.2217], ["Ga", 0.1667, 0.8333, 0.2217], ["Ga", 0.0, 0.0, 0.2217], ["Ga", 0.1667, 0.3333, 0.2217], ["Ga", 0.3333, 0.6667, 0.2217], ["Ga", 0.3333, 0.1667, 0.2217], ["Ga", 0.5, 0.5, 0.2217], ["Ga", 0.6667, 0.8333, 0.2217], ["Ga", 0.5, 0.0, 0.2217], ["Ga", 0.6667, 0.3333, 0.2217], ["Ga", 0.8333, 0.6667, 0.2217], ["Ga", 0.8333, 0.1667, 0.2217], ["N", 0.1667, 0.6667, 0.2353], ["N", 0.3333, 1.0, 0.2353], ["N", 0.1667, 0.1667, 0.2353], ["N", 0.3333, 0.5, 0.2353], ["N", 0.5, 0.8333, 0.2353], ["N", 0.5, 0.3333, 0.2353], ["N", 0.6667, 0.6667, 0.2353], ["N", 0.8333, 1.0, 0.2353], ["N", 0.6667, 0.1667, 0.2353], ["N", 0.8333, 0.5, 0.2353], ["N", 0.0, 0.8333, 0.2353], ["N", 1.0, 0.3333, 0.2353], ["H", 0.3333, 1.0, 0.2571], ["H", 0.1667, 0.1667, 0.2571], ["H", 0.3333, 0.5, 0.2571], ["H", 0.5, 0.8333, 0.2571], ["H", 0.6667, 0.6667, 0.2571], ["H", 0.6667, 0.1667, 0.2571], ["H", 0.8333, 0.5, 0.2571], ["H", 0.0, 0.8333, 0.2571], ["H", 1.0, 0.3333, 0.2571], ["Sc", 0.3704, 0.8182, 0.8893], ["O", 0.5424, 0.3016, 0.8009], ["O", 0.8923, 0.7843, 0.7815], ["O", 0.531, 0.3298, 0.9066], ["O", 0.158, 0.4692, 0.6972], ["Sc", 0.4023, 0.1122, 0.8239], ["O", 0.0677, 0.5615, 0.8461], ["Sc", 0.5631, 0.9325, 0.8168], ["O", 0.1542, 0.3301, 0.6403], ["O", 0.7435, 0.9549, 0.6957], ["Sc", 0.4859, 0.4943, 0.7165], ["In", 0.4242, 0.357, 0.7763], ["O", 0.5013, 0.648, 0.6883], ["O", 0.1968, 0.8825, 0.8061], ["Sc", 0.1636, 0.2122, 0.8277], ["O", 0.6896, 0.848, 0.958], ["In", 0.6675, 0.6644, 0.6603], ["O", 0.0044, 0.4841, 0.6372], ["O", 0.1614, 0.8202, 0.8645], ["O", 0.3028, 0.9832, 0.6893], ["O", 0.3909, 0.7578, 0.8017], ["O", 0.3607, 0.6543, 0.9607], ["O", 0.9891, 0.0205, 0.8149], ["O", 0.8722, 0.5218, 0.9094], ["O", 0.3188, 0.4237, 0.7466], ["O", 0.564, 0.6782, 0.7462], ["O", 0.9958, 0.341, 0.7503], ["Sc", 0.9251, 0.9965, 0.7091], ["Sc", 0.1564, 0.1728, 0.9452], ["Sc", 0.5191, 0.667, 0.9332], ["Sc", 0.4725, 0.0517, 0.7135], ["O", 0.6907, 0.6719, 0.9155], ["O", 0.8376, 0.6455, 0.8442], ["In", 0.6848, 0.4334, 0.8331], ["Sc", 0.7872, 0.6572, 0.749], ["O", 0.0691, 0.3081, 0.8069], ["In", 0.0199, 0.459, 0.7921], ["O", 0.8633, 0.6734, 0.9595], ["O", 0.0259, 0.0906, 0.7484], ["Sc", 0.975, 0.6199, 0.6587], ["O", 0.5937, 0.4483, 0.7456], ["In", 0.3177, 0.5139, 0.6637], ["O", 0.6452, 0.8026, 0.8293], ["Sc", 0.8566, 0.8189, 0.9357], ["O", 0.4807, 0.0379, 0.7938], ["In", 0.8308, 0.808, 0.8217], ["O", 0.7359, 0.0813, 0.7941], ["O", 0.5299, 0.8461, 0.9119], ["Sc", 0.6614, 0.2156, 0.7819], ["Sc", 0.132, 0.3149, 0.7257], ["O", 0.7109, 0.3603, 0.9585], ["Sc", 0.1854, 0.99, 0.8854], ["O", 0.0195, 0.1971, 0.6918], ["Sc", 0.0361, 0.6745, 0.9358], ["Sc", 0.5575, 0.1809, 0.8895], ["O", 0.8322, 0.1713, 0.9592], ["Sc", 0.7068, 0.3767, 0.7158], ["O", 0.4966, 0.9858, 0.6358], ["O", 0.5161, 0.01, 0.963], ["O", 0.5372, 0.5171, 0.9591], ["O", 0.9965, 0.9965, 0.9601], ["In", 0.3006, 0.8521, 0.7713], ["Sc", 0.6631, 0.9918, 0.6581], ["O", 0.8288, 0.1653, 0.6403], ["O", 0.0453, 0.9779, 0.6789], ["Sc", 0.3275, 0.8601, 0.6602], ["In", 0.1805, 0.1749, 0.6652], ["O", 0.4897, 0.5002, 0.6386], ["In", 0.468, 0.6047, 0.8394], ["O", 0.269, 0.1285, 0.8528], ["O", 0.2318, 0.3693, 0.8568], ["O", 0.1762, 0.6145, 0.7651], ["O", 0.8746, 0.543, 0.7397], ["O", 0.0121, 0.825, 0.9085], ["Sc", 0.6621, 0.0094, 0.9383], ["O", 0.7047, 0.1686, 0.9103], ["O", 0.3178, 0.1618, 0.9628], ["Sc", 0.0338, 0.5295, 0.7224], ["O", 0.6452, 0.5047, 0.6898], ["Sc", 0.0965, 0.9687, 0.7806], ["O", 0.5572, 0.2272, 0.6909], ["O", 0.177, 0.8295, 0.9621], ["O", 0.8895, 0.801, 0.7199], ["O", 0.3347, 0.1824, 0.6383], ["Sc", 0.6727, 0.4885, 0.9328], ["In", 0.107, 0.8723, 0.7078], ["Sc", 0.1972, 0.5035, 0.9378], ["O", 0.635, 0.2027, 0.7411], ["O", 0.502, 0.9243, 0.6867], ["O", 0.8855, 0.4147, 0.691], ["O", 0.3405, 0.668, 0.8596], ["In", 0.9327, 0.146, 0.7803], ["O", 0.4115, 0.5134, 0.7995], ["In", 0.3448, 0.0066, 0.9469], ["O", 0.3293, 0.6791, 0.6403], ["Sc", 0.3808, 0.6195, 0.7695], ["O", 0.173, 0.3415, 0.9627], ["O", 0.3351, 0.3455, 0.6892], ["Sc", 0.5167, 0.3268, 0.6608], ["Sc", 0.9748, 0.3282, 0.6662], ["O", 0.197, 0.9381, 0.748], ["O", 0.1863, 0.6646, 0.9091], ["O", 0.5896, 0.2292, 0.8495], ["Sc", 0.1625, 0.487, 0.8754], ["O", 0.6662, 0.3579, 0.6361], ["O", 0.5292, 0.4694, 0.8539], ["Sc", 0.8637, 0.3367, 0.932], ["O", 0.8174, 0.3977, 0.8021], ["O", 0.6773, 0.8371, 0.6382], ["In", 0.3714, 0.3511, 0.8861], ["O", 0.3663, 0.0053, 0.9034], ["Sc", 0.9753, 0.6491, 0.8732], ["In", 0.5609, 0.8185, 0.7166], ["O", 0.202, 0.1618, 0.906], ["O", 0.4369, 0.8696, 0.7406], ["O", 0.4353, 0.9389, 0.8485], ["O", 0.0399, 0.3777, 0.909], ["O", 0.346, 0.5103, 0.9093], ["O", 0.2608, 0.1698, 0.7949], ["O", 0.8398, 0.6733, 0.6395], ["Sc", 0.2401, 0.7584, 0.833], ["O", 0.098, 0.6916, 0.6937], ["O", 0.0244, 0.5085, 0.9595], ["O", 0.142, 0.7945, 0.638]]}, "structure_after_r2scan": {"lattice_angstrom": [[9.567, 5.524, 0.0], [-9.567, 5.524, 0.0], [0.0, 0.0, 46.868]], "sites_fractional": [["Ga", 0.9994, 0.4982, 0.5975], ["Ga", 0.1626, 0.8287, 0.5987], ["Ga", 0.9959, 0.998, 0.5913], ["Ga", 0.1619, 0.3325, 0.5993], ["Ga", 0.3303, 0.6685, 0.6], ["Ga", 0.3342, 0.1682, 0.5987], ["Ga", 0.4962, 0.4985, 0.5988], ["Ga", 0.6615, 0.8305, 0.598], ["Ga", 0.4984, 0.9993, 0.5987], ["Ga", 0.6665, 0.3349, 0.5991], ["Ga", 0.8282, 0.6645, 0.5997], ["Ga", 0.8286, 0.1673, 0.6006], ["N", 0.1653, 0.6652, 0.5841], ["N", 0.3297, 0.9986, 0.5857], ["N", 0.1642, 0.1663, 0.5852], ["N", 0.3288, 0.4992, 0.5859], ["N", 0.4971, 0.8318, 0.5846], ["N", 0.4981, 0.3342, 0.5844], ["N", 0.6641, 0.6654, 0.5851], ["N", 0.8295, 0.0005, 0.5851], ["N", 0.6647, 0.1662, 0.5852], ["N", 0.8337, 0.5025, 0.5848], ["N", 0.9964, 0.831, 0.5848], ["N", 0.9954, 0.3286, 0.585], ["Ga", 0.1671, 0.6661, 0.5432], ["Ga", 0.3333, 0.9998, 0.5438], ["Ga", 0.1685, 0.1688, 0.5427], ["Ga", 0.3331, 0.5007, 0.544], ["Ga", 0.4988, 0.8327, 0.5434], ["Ga", 0.5005, 0.334, 0.5434], ["Ga", 0.6664, 0.6661, 0.5435], ["Ga", 0.8308, 0.0006, 0.5428], ["Ga", 0.6664, 0.1669, 0.5438], ["Ga", 0.8332, 0.5002, 0.5435], ["Ga", 0.9996, 0.8308, 0.5427], ["Ga", 0.9991, 0.3325, 0.5435], ["N", 0.0, 0.5, 0.5296], ["N", 0.1667, 0.8333, 0.5296], ["N", 0.0, 0.0, 0.5296], ["N", 0.1667, 0.3333, 0.5296], ["N", 0.3333, 0.6667, 0.5296], ["N", 0.3333, 0.1667, 0.5296], ["N", 0.5, 0.5, 0.5296], ["N", 0.6667, 0.8333, 0.5296], ["N", 0.5, 0.0, 0.5296], ["N", 0.6667, 0.3333, 0.5296], ["N", 0.8333, 0.6667, 0.5296], ["N", 0.8333, 0.1667, 0.5296], ["Ga", 0.0, 0.5, 0.4878], ["Ga", 0.1667, 0.8333, 0.4878], ["Ga", 0.0, 0.0, 0.4878], ["Ga", 0.1667, 0.3333, 0.4878], ["Ga", 0.3333, 0.6667, 0.4878], ["Ga", 0.3333, 0.1667, 0.4878], ["Ga", 0.5, 0.5, 0.4878], ["Ga", 0.6667, 0.8333, 0.4878], ["Ga", 0.5, 0.0, 0.4878], ["Ga", 0.6667, 0.3333, 0.4878], ["Ga", 0.8333, 0.6667, 0.4878], ["Ga", 0.8333, 0.1667, 0.4878], ["N", 0.1667, 0.6667, 0.4742], ["N", 0.3333, 1.0, 0.4742], ["N", 0.1667, 0.1667, 0.4742], ["N", 0.3333, 0.5, 0.4742], ["N", 0.5, 0.8333, 0.4742], ["N", 0.5, 0.3333, 0.4742], ["N", 0.6667, 0.6667, 0.4742], ["N", 0.8333, 1.0, 0.4742], ["N", 0.6667, 0.1667, 0.4742], ["N", 0.8333, 0.5, 0.4742], ["N", 0.0, 0.8333, 0.4742], ["N", 1.0, 0.3333, 0.4742], ["Ga", 0.1667, 0.6667, 0.4324], ["Ga", 0.3333, 1.0, 0.4324], ["Ga", 0.1667, 0.1667, 0.4324], ["Ga", 0.3333, 0.5, 0.4324], ["Ga", 0.5, 0.8333, 0.4324], ["Ga", 0.5, 0.3333, 0.4324], ["Ga", 0.6667, 0.6667, 0.4324], ["Ga", 0.8333, 1.0, 0.4324], ["Ga", 0.6667, 0.1667, 0.4324], ["Ga", 0.8333, 0.5, 0.4324], ["Ga", 0.0, 0.8333, 0.4324], ["Ga", 1.0, 0.3333, 0.4324], ["N", 0.0, 0.5, 0.4188], ["N", 0.1667, 0.8333, 0.4188], ["N", 0.0, 0.0, 0.4188], ["N", 0.1667, 0.3333, 0.4188], ["N", 0.3333, 0.6667, 0.4188], ["N", 0.3333, 0.1667, 0.4188], ["N", 0.5, 0.5, 0.4188], ["N", 0.6667, 0.8333, 0.4188], ["N", 0.5, 0.0, 0.4188], ["N", 0.6667, 0.3333, 0.4188], ["N", 0.8333, 0.6667, 0.4188], ["N", 0.8333, 0.1667, 0.4188], ["Ga", 0.0, 0.5, 0.377], ["Ga", 0.1667, 0.8333, 0.377], ["Ga", 0.0, 0.0, 0.377], ["Ga", 0.1667, 0.3333, 0.377], ["Ga", 0.3333, 0.6667, 0.377], ["Ga", 0.3333, 0.1667, 0.377], ["Ga", 0.5, 0.5, 0.377], ["Ga", 0.6667, 0.8333, 0.377], ["Ga", 0.5, 0.0, 0.377], ["Ga", 0.6667, 0.3333, 0.377], ["Ga", 0.8333, 0.6667, 0.377], ["Ga", 0.8333, 0.1667, 0.377], ["N", 0.1667, 0.6667, 0.3633], ["N", 0.3333, 1.0, 0.3633], ["N", 0.1667, 0.1667, 0.3633], ["N", 0.3333, 0.5, 0.3633], ["N", 0.5, 0.8333, 0.3633], ["N", 0.5, 0.3333, 0.3633], ["N", 0.6667, 0.6667, 0.3633], ["N", 0.8333, 1.0, 0.3633], ["N", 0.6667, 0.1667, 0.3633], ["N", 0.8333, 0.5, 0.3633], ["N", 0.0, 0.8333, 0.3633], ["N", 1.0, 0.3333, 0.3633], ["H", 0.3333, 1.0, 0.3416], ["H", 0.1667, 0.1667, 0.3416], ["H", 0.3333, 0.5, 0.3416], ["H", 0.5, 0.8333, 0.3416], ["H", 0.6667, 0.6667, 0.3416], ["H", 0.6667, 0.1667, 0.3416], ["H", 0.8333, 0.5, 0.3416], ["H", 0.0, 0.8333, 0.3416], ["H", 1.0, 0.3333, 0.3416], ["Ga", 0.0025, 0.5001, 0.0006], ["Ga", 0.1674, 0.8313, 0.0018], ["Ga", 0.9982, 0.9975, 1.0], ["Ga", 0.1694, 0.3362, 0.0026], ["Ga", 0.3397, 0.6673, 0.9998], ["Ga", 0.3346, 0.1696, 0.0019], ["Ga", 0.5032, 0.5007, 0.9979], ["Ga", 0.6706, 0.8349, 0.9982], ["Ga", 0.5049, 0.0023, 0.0023], ["Ga", 0.6717, 0.3349, 0.9978], ["Ga", 0.8359, 0.6659, 1.0], ["Ga", 0.8351, 0.1675, 0.9987], ["N", 0.1714, 0.6661, 0.0139], ["N", 0.3352, 0.0009, 0.014], ["N", 0.1649, 0.165, 0.0142], ["N", 0.3393, 0.5009, 0.0142], ["N", 0.5052, 0.8344, 0.0135], ["N", 0.5047, 0.3352, 0.0128], ["N", 0.6701, 0.6689, 0.0127], ["N", 0.834, 0.0009, 0.0132], ["N", 0.6707, 0.1704, 0.0138], ["N", 0.8364, 0.5011, 0.0136], ["N", 0.0011, 0.8334, 0.0139], ["N", 0.9997, 0.3329, 0.014], ["Ga", 0.1675, 0.666, 0.0554], ["Ga", 0.3336, 0.0002, 0.0557], ["Ga", 0.1658, 0.166, 0.0557], ["Ga", 0.3351, 0.5005, 0.0554], ["Ga", 0.501, 0.8329, 0.0552], ["Ga", 0.5017, 0.3347, 0.0547], ["Ga", 0.6669, 0.6671, 0.0546], ["Ga", 0.8329, 0.0001, 0.0549], ["Ga", 0.668, 0.1683, 0.0552], ["Ga", 0.8334, 0.5, 0.0551], ["Ga", 0.9995, 0.8332, 0.0555], ["Ga", 0.9991, 0.3329, 0.0554], ["N", 0.0, 0.5, 0.0691], ["N", 0.1667, 0.8333, 0.0691], ["N", 0.0, 0.0, 0.0691], ["N", 0.1667, 0.3333, 0.0691], ["N", 0.3333, 0.6667, 0.0691], ["N", 0.3333, 0.1667, 0.0691], ["N", 0.5, 0.5, 0.0691], ["N", 0.6667, 0.8333, 0.0691], ["N", 0.5, 0.0, 0.0691], ["N", 0.6667, 0.3333, 0.0691], ["N", 0.8333, 0.6667, 0.0691], ["N", 0.8333, 0.1667, 0.0691], ["Ga", 0.0, 0.5, 0.1108], ["Ga", 0.1667, 0.8333, 0.1108], ["Ga", 0.0, 0.0, 0.1108], ["Ga", 0.1667, 0.3333, 0.1108], ["Ga", 0.3333, 0.6667, 0.1108], ["Ga", 0.3333, 0.1667, 0.1108], ["Ga", 0.5, 0.5, 0.1108], ["Ga", 0.6667, 0.8333, 0.1108], ["Ga", 0.5, 0.0, 0.1108], ["Ga", 0.6667, 0.3333, 0.1108], ["Ga", 0.8333, 0.6667, 0.1108], ["Ga", 0.8333, 0.1667, 0.1108], ["N", 0.1667, 0.6667, 0.1245], ["N", 0.3333, 1.0, 0.1245], ["N", 0.1667, 0.1667, 0.1245], ["N", 0.3333, 0.5, 0.1245], ["N", 0.5, 0.8333, 0.1245], ["N", 0.5, 0.3333, 0.1245], ["N", 0.6667, 0.6667, 0.1245], ["N", 0.8333, 1.0, 0.1245], ["N", 0.6667, 0.1667, 0.1245], ["N", 0.8333, 0.5, 0.1245], ["N", 0.0, 0.8333, 0.1245], ["N", 1.0, 0.3333, 0.1245], ["Ga", 0.1667, 0.6667, 0.1662], ["Ga", 0.3333, 1.0, 0.1662], ["Ga", 0.1667, 0.1667, 0.1662], ["Ga", 0.3333, 0.5, 0.1662], ["Ga", 0.5, 0.8333, 0.1662], ["Ga", 0.5, 0.3333, 0.1662], ["Ga", 0.6667, 0.6667, 0.1662], ["Ga", 0.8333, 1.0, 0.1662], ["Ga", 0.6667, 0.1667, 0.1662], ["Ga", 0.8333, 0.5, 0.1662], ["Ga", 0.0, 0.8333, 0.1662], ["Ga", 1.0, 0.3333, 0.1662], ["N", 0.0, 0.5, 0.1799], ["N", 0.1667, 0.8333, 0.1799], ["N", 0.0, 0.0, 0.1799], ["N", 0.1667, 0.3333, 0.1799], ["N", 0.3333, 0.6667, 0.1799], ["N", 0.3333, 0.1667, 0.1799], ["N", 0.5, 0.5, 0.1799], ["N", 0.6667, 0.8333, 0.1799], ["N", 0.5, 0.0, 0.1799], ["N", 0.6667, 0.3333, 0.1799], ["N", 0.8333, 0.6667, 0.1799], ["N", 0.8333, 0.1667, 0.1799], ["Ga", 0.0, 0.5, 0.2217], ["Ga", 0.1667, 0.8333, 0.2217], ["Ga", 0.0, 0.0, 0.2217], ["Ga", 0.1667, 0.3333, 0.2217], ["Ga", 0.3333, 0.6667, 0.2217], ["Ga", 0.3333, 0.1667, 0.2217], ["Ga", 0.5, 0.5, 0.2217], ["Ga", 0.6667, 0.8333, 0.2217], ["Ga", 0.5, 0.0, 0.2217], ["Ga", 0.6667, 0.3333, 0.2217], ["Ga", 0.8333, 0.6667, 0.2217], ["Ga", 0.8333, 0.1667, 0.2217], ["N", 0.1667, 0.6667, 0.2353], ["N", 0.3333, 1.0, 0.2353], ["N", 0.1667, 0.1667, 0.2353], ["N", 0.3333, 0.5, 0.2353], ["N", 0.5, 0.8333, 0.2353], ["N", 0.5, 0.3333, 0.2353], ["N", 0.6667, 0.6667, 0.2353], ["N", 0.8333, 1.0, 0.2353], ["N", 0.6667, 0.1667, 0.2353], ["N", 0.8333, 0.5, 0.2353], ["N", 0.0, 0.8333, 0.2353], ["N", 1.0, 0.3333, 0.2353], ["H", 0.3333, 1.0, 0.2571], ["H", 0.1667, 0.1667, 0.2571], ["H", 0.3333, 0.5, 0.2571], ["H", 0.5, 0.8333, 0.2571], ["H", 0.6667, 0.6667, 0.2571], ["H", 0.6667, 0.1667, 0.2571], ["H", 0.8333, 0.5, 0.2571], ["H", 0.0, 0.8333, 0.2571], ["H", 1.0, 0.3333, 0.2571], ["Sc", 0.3476, 0.8035, 0.8883], ["O", 0.5164, 0.2949, 0.8019], ["O", 0.8806, 0.7715, 0.786], ["O", 0.522, 0.3293, 0.9054], ["O", 0.1462, 0.4669, 0.6916], ["Sc", 0.3908, 0.1028, 0.8231], ["O", 0.0063, 0.5011, 0.8578], ["Sc", 0.5719, 0.9458, 0.8154], ["O", 0.1481, 0.3229, 0.6391], ["O", 0.7282, 0.9091, 0.694], ["Sc", 0.4975, 0.4975, 0.7176], ["In", 0.4077, 0.3564, 0.7763], ["O", 0.4836, 0.6377, 0.6882], ["O", 0.2051, 0.8943, 0.8011], ["Sc", 0.1451, 0.1973, 0.8281], ["O", 0.6805, 0.8438, 0.9576], ["In", 0.6684, 0.6824, 0.6623], ["O", 0.9974, 0.4863, 0.6365], ["O", 0.1505, 0.8018, 0.8623], ["O", 0.3034, 0.9976, 0.6822], ["O", 0.4085, 0.7745, 0.7995], ["O", 0.3536, 0.6523, 0.9612], ["O", 0.9991, 0.9927, 0.8213], ["O", 0.8584, 0.5148, 0.9123], ["O", 0.3237, 0.4312, 0.7446], ["O", 0.6236, 0.6902, 0.7391], ["O", 0.0637, 0.4067, 0.7487], ["Sc", 0.9202, 0.9989, 0.7097], ["Sc", 0.1493, 0.1683, 0.9445], ["Sc", 0.5089, 0.6633, 0.9331], ["Sc", 0.4579, 0.0756, 0.712], ["O", 0.682, 0.6694, 0.9155], ["O", 0.8194, 0.6313, 0.8479], ["In", 0.6548, 0.4272, 0.8353], ["Sc", 0.7963, 0.6729, 0.7496], ["O", 0.041, 0.2895, 0.8091], ["In", 0.9754, 0.4342, 0.8164], ["O", 0.8538, 0.6711, 0.9599], ["O", 0.0228, 0.127, 0.7445], ["Sc", 0.9747, 0.6289, 0.6571], ["O", 0.5902, 0.4338, 0.7473], ["In", 0.313, 0.5091, 0.6619], ["O", 0.6411, 0.8086, 0.8301], ["Sc", 0.8476, 0.8156, 0.9359], ["O", 0.4856, 0.0456, 0.7908], ["In", 0.8212, 0.7974, 0.8261], ["O", 0.7433, 0.112, 0.7905], ["O", 0.5108, 0.8375, 0.9115], ["Sc", 0.649, 0.2314, 0.7795], ["Sc", 0.1491, 0.3229, 0.7194], ["O", 0.6993, 0.356, 0.9591], ["Sc", 0.1724, 0.978, 0.8833], ["O", 0.0031, 0.1901, 0.6896], ["Sc", 0.0254, 0.6683, 0.9374], ["Sc", 0.5428, 0.1743, 0.8896], ["O", 0.8181, 0.163, 0.9596], ["Sc", 0.7093, 0.3878, 0.7156], ["O", 0.4957, 0.9786, 0.6375], ["O", 0.5042, 0.0045, 0.9626], ["O", 0.528, 0.5146, 0.9591], ["O", 0.9909, 0.9931, 0.9599], ["In", 0.3288, 0.8688, 0.7689], ["Sc", 0.6601, 0.9869, 0.6602], ["O", 0.8193, 0.1569, 0.6403], ["O", 0.036, 0.9719, 0.6795], ["Sc", 0.3214, 0.8516, 0.6607], ["In", 0.1751, 0.1659, 0.664], ["O", 0.4948, 0.5086, 0.6384], ["In", 0.4535, 0.6137, 0.8359], ["O", 0.2658, 0.1227, 0.8518], ["O", 0.1994, 0.3425, 0.8592], ["O", 0.1443, 0.601, 0.798], ["O", 0.8788, 0.5549, 0.7364], ["O", 0.0024, 0.8148, 0.9078], ["Sc", 0.648, 0.0018, 0.9379], ["O", 0.6902, 0.1632, 0.9106], ["O", 0.3102, 0.1571, 0.9624], ["Sc", 0.0322, 0.5317, 0.7181], ["O", 0.657, 0.523, 0.6894], ["Sc", 0.0788, 0.9578, 0.7829], ["O", 0.529, 0.2558, 0.6947], ["O", 0.1683, 0.8265, 0.9622], ["O", 0.9559, 0.854, 0.7326], ["O", 0.3366, 0.1964, 0.6371], ["Sc", 0.6634, 0.4848, 0.9332], ["In", 0.1274, 0.8896, 0.7075], ["Sc", 0.1864, 0.4979, 0.9403], ["O", 0.6467, 0.2031, 0.7378], ["O", 0.4977, 0.93, 0.693], ["O", 0.8796, 0.4112, 0.6904], ["O", 0.3118, 0.6544, 0.8575], ["In", 0.9364, 0.2055, 0.7716], ["O", 0.3713, 0.4982, 0.7994], ["In", 0.3337, 0.0009, 0.9456], ["O", 0.3252, 0.677, 0.6393], ["Sc", 0.2715, 0.5607, 0.7725], ["O", 0.1695, 0.3361, 0.9634], ["O", 0.3169, 0.3415, 0.6894], ["Sc", 0.5166, 0.3431, 0.659], ["Sc", 0.9707, 0.3275, 0.6643], ["O", 0.2827, 0.9824, 0.7404], ["O", 0.1715, 0.6553, 0.91], ["O", 0.5753, 0.2224, 0.8496], ["Sc", 0.1479, 0.4697, 0.8798], ["O", 0.6622, 0.3475, 0.6368], ["O", 0.5062, 0.4742, 0.853], ["Sc", 0.8496, 0.3289, 0.9332], ["O", 0.7869, 0.3997, 0.8043], ["O", 0.6713, 0.8399, 0.6372], ["In", 0.3577, 0.346, 0.8857], ["O", 0.3515, 0.9938, 0.9019], ["Sc", 0.9597, 0.6391, 0.8767], ["In", 0.5347, 0.7946, 0.7186], ["O", 0.1954, 0.1485, 0.9055], ["O", 0.3393, 0.7201, 0.7424], ["O", 0.4281, 0.9382, 0.845], ["O", 0.0292, 0.3619, 0.913], ["O", 0.3311, 0.5053, 0.9095], ["O", 0.2345, 0.1644, 0.7926], ["O", 0.8349, 0.6772, 0.6392], ["Sc", 0.2418, 0.76, 0.8283], ["O", 0.1034, 0.7029, 0.6917], ["O", 0.0154, 0.5038, 0.9608], ["O", 0.1426, 0.7959, 0.637]]}, "definitions": "The barrier for holes is the channel's valence edge less the insulator's, and that for electrons is the insulator's conduction edge less the channel's. By our own rule, the glass's valence edge passes over one filled level for every 20 anions, which in oxides usually puts it 0.2 to 0.7 eV under the highest, and with nitrogen can put it further. Its conduction edge passes over up to as many empty levels that are spread over fewer than ten atoms.", "run_times": ["r²SCAN and HSE06 on the channel's crystal (4 atoms): 11 s on 16 vCPUs (Intel Xeon).", "melt, quench and vibrations of the glass with PET-MAD, 6 runs (110 atoms): 2,743 to 2,932 s each on 4 vCPUs (AMD EPYC).", "r²SCAN relaxation of the glass in the DFT code, 6 runs (110 atoms): 139 to 456 s each on 16 vCPUs (AMD EPYC, Intel Xeon).", "levels of the glass in the DFT code, once with HSE06 and twice with dielectric-dependent PBE0, 6 runs (110 atoms): 276 to 1,005 s each on 16 vCPUs (AMD EPYC, Intel Xeon).", "melt and quench of the insulator on the channel with PET-MAD, 10 runs (292 atoms): 1,106 to 3,552 s each on 16 vCPUs (AMD EPYC).", "r²SCAN relaxation of the stack in the DFT code, 10 runs (382 atoms): 344 to 831 s each on 16 vCPUs (AMD EPYC)."]}